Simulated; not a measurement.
{"material": "amorphous SiO₂/largely crystalline HfO₂ with an oxide layer of 50% Ho and 50% Tl", "family": "dipole layers between amorphous silica and largely crystalline hafnia", "design": {"dopant": "Ho", "codopant": "Tl", "share": 50}, "added_cations_1e14_per_cm2": {"Ho": 3.63, "Tl": 3.63}, "method": "Learned potentials made this structure. NEP89 quenched the two films, and PET-MAD relaxed them, and then, with every mass set to 25 u, melted the middle of the stack at 5000 K, held it at 3200 K for 4.5 ps, cooled it to 1400 K in 9 ps and then to 100 K, and relaxed it. r²SCAN in our DFT code at 500 eV (PAW, Γ point, dipole correction) then relaxed it for up to 12 steps, towards 0.12 eV/Å. Atoms tagged 0 stayed where the potentials put them, and those tagged 2 moved as one body. The undoped stacks' and crystalline oxides' values were calculated beforehand in our DFT code, with the same PAW files. A threshold shift is the vacuum step of a blank, which is the same stack with a layer of HfO₂, less this stack's. The learned potential is poor for open 4f shells, so it melted Y in place of Ho, and only the DFT relaxation tells the two apart. There Ho is trivalent, with its 4f electrons held in the core, so their levels are left out of the gap.", "check_against_measurements": "This method missed its check: for six elements, differences between mean shifts were 0.32 V off, where 0.25 was allowed and predicting no change gives 0.44. That supports a large change's direction, and not its size. The other quantities are unchecked. No measured shift was compared for Ho. No measured shift was compared for Tl.", "limits": "There is no silicon channel, gate metal or fixed charge, and the layer was put at the interface by hand. The potentials have no explicit long-range electrostatics. PET-MAD's energies favour large dipoles more than r²SCAN's do, so it probably exaggerates differences between layers. The slab's free faces can set its gap. The melt's height is fixed by an assumed volume for each oxide, which the added thickness mostly repeats.", "note": "This is one small glass. Its step scatters from glass to glass by 0.6 to 1.2 V, depending on the layer, so only the mean of many is a prediction. A state's shares are as our DFT code divides it among the atoms, and another division would give other shares.", "caution": "Some of these results are doubtful; see the notes after them.", "zero_of_the_shifts": "The blank only adds HfO₂ to HfO₂, which should shift nothing, yet its vacuum step lies 0.26 ± 0.05 V from that of the stack with no layer, for an unknown cause. So the zero of these shifts is unsure by about that much, and those from the blank were mostly more negative than the measured ones.", "threshold_shift_of_all_cells_V": {"mean": -0.807, "standard_error": 0.076, "cells": 126, "mean_from_the_stack_with_no_layer": -0.536}, "r2SCAN": {"vacuum_step_hafnia_less_silica_eV": -0.556, "slab_gap_eV": 3.672, "highest_filled_state_shares": {"O": 0.6, "Si": 0.0, "Hf": 0.04, "Ho": 0.01, "Tl": 0.34}, "lowest_empty_state_shares": {"O": 0.38, "Si": 0.01, "Hf": 0.05, "Ho": 0.04, "Tl": 0.51}, "threshold_shift_V": -1.371, "largest_force_left_eV_per_angstrom": 0.143, "dopants": {"Ho": {"effective_coordination_number": 5.06, "oxygen_bond_angstrom": 2.226, "share_of_its_oxygens_on_Si": 0.4, "share_of_its_oxygens_on_Hf": 0.7}, "Tl": {"effective_coordination_number": 3.07, "oxygen_bond_angstrom": 2.614, "share_of_its_oxygens_on_Si": 0.5, "share_of_its_oxygens_on_Hf": 0.7}}, "Si_O_Si_bridges": 44, "oxygens_on_one_Si": 8, "O_O_bonds": 0}, "structure_from_the_learned_potentials": {"cell_angstrom": [10.5, 10.5, 29.0], "elements": "O O O O Si O O Si Si Si O O Si O O O O Si Si O O O O O Si Si O Si O O O O O Si Si Si O Si Si Si Si O O O O O O Si O O O O O O O O O O Si Si Si O O Si O O Si O O O Si O O O O O Hf O O Hf O O O O Hf O O O O O O O Hf O Hf O Hf O O Hf O O Hf Hf Hf Hf O Hf Hf O O Hf O O Hf O O O O O O Hf Hf O Hf O O O O O Hf Hf Hf O O Hf O Hf O O Hf O O O Ho Ho O Ho O O O O O O O Tl Tl Tl Tl Ho", "tags": "1011010000011000100100010110010101111111100011011001010111101110100100012111122221221221111122111222111211122112121221212111211212122222122112221111111111111111", "positions_angstrom": [[2.492, 6.78, 10.25], [8.428, 9.501, 7.43], [1.215, 2.619, 9.634], [0.132, 6.191, 13.227], [6.46, 1.243, 5.953], [6.951, 6.493, 11.736], [7.334, 5.438, 5.67], [0.918, 10.482, 6.468], [5.293, 10.36, 8.198], [8.407, 6.592, 6.129], [3.147, 2.494, 6.036], [8.854, 4.645, 12.186], [6.46, 7.813, 10.891], [2.041, 4.934, 6.007], [6.105, 4.55, 7.92], [6.341, 0.931, 7.546], [5.181, 10.365, 9.794], [0.314, 2.493, 8.28], [7.405, 8.448, 8.125], [1.76, 10.074, 10.152], [0.814, 1.424, 7.19], [8.409, 8.034, 5.298], [5.873, 8.886, 7.737], [4.534, 5.059, 10.203], [0.693, 5.272, 6.874], [5.128, 10.27, 11.411], [5.525, 1.272, 11.928], [3.574, 0.929, 6.082], [9.287, 2.164, 8.673], [5.316, 2.704, 9.629], [3.861, 0.274, 7.557], [3.674, 9.919, 11.978], [2.281, 0.068, 5.569], [0.541, 9.496, 9.264], [3.352, 5.923, 16.299], [10.402, 5.125, 12.068], [6.748, 5.051, 13.88], [1.013, 6.61, 9.648], [9.064, 1.282, 10.017], [7.297, 4.97, 12.364], [2.105, 10.34, 11.746], [7.872, 6.982, 7.621], [10.147, 10.115, 5.519], [5.003, 0.852, 5.283], [6.163, 9.081, 11.914], [0.204, 8.004, 9.75], [0.218, 3.897, 7.539], [6.255, 2.317, 10.895], [2.032, 1.489, 11.896], [9.927, 5.966, 6.103], [1.153, 6.205, 8.102], [5.024, 7.525, 10.21], [7.592, 0.254, 5.293], [4.016, 6.439, 12.404], [3.555, 4.084, 8.047], [7.524, 1.417, 10.408], [4.598, 4.936, 15.86], [6.588, 3.703, 11.635], [0.917, 2.456, 11.245], [6.264, 4.364, 6.288], [3.956, 6.443, 10.814], [9.683, 10.32, 9.669], [0.113, 5.611, 10.527], [4.898, 4.13, 8.961], [9.918, 1.806, 11.299], [6.743, 2.852, 5.839], [3.355, 4.049, 6.421], [0.882, 3.804, 12.138], [0.94, 9.397, 7.671], [4.732, 4.597, 5.733], [8.635, 9.6, 5.82], [7.493, 8.33, 9.756], [4.638, 9.534, 21.901], [6.035, 9.118, 17.644], [5.991, 0.698, 19.435], [3.27, 0.845, 19.974], [9.74, 4.256, 18.249], [7.407, 0.788, 23.661], [2.109, 9.532, 21.695], [0.867, 2.535, 23.283], [7.406, 7.79, 23.673], [3.224, 2.653, 18.065], [7.406, 4.283, 23.667], [4.963, 4.288, 23.71], [4.428, 0.952, 18.08], [4.963, 7.782, 23.712], [4.642, 2.537, 21.896], [8.528, 7.779, 20.029], [8.442, 0.78, 20.049], [8.514, 4.314, 20.01], [3.253, 4.336, 20.056], [8.406, 2.641, 18.042], [6.112, 2.535, 23.29], [9.885, 9.534, 21.904], [4.572, 4.24, 18.517], [2.068, 5.584, 15.468], [7.133, 2.503, 19.561], [4.964, 0.787, 23.712], [7.358, 6.043, 21.712], [6.11, 9.534, 23.293], [9.243, 4.57, 16.172], [3.296, 7.691, 19.933], [7.617, 8.818, 16.258], [0.861, 6.035, 23.286], [1.818, 2.55, 19.566], [1.926, 9.577, 19.561], [8.486, 9.47, 18.063], [3.523, 7.785, 22.181], [6.106, 6.036, 23.293], [0.714, 4.336, 19.798], [0.442, 6.08, 17.905], [8.77, 7.786, 22.194], [3.424, 9.552, 18.13], [7.356, 9.536, 21.708], [7.11, 6.04, 19.657], [4.64, 6.037, 21.893], [10.219, 4.289, 23.714], [0.511, 2.662, 17.935], [2.16, 7.788, 23.659], [0.607, 9.445, 17.983], [9.886, 6.038, 21.9], [1.799, 6.037, 19.597], [7.125, 9.517, 19.581], [0.785, 0.799, 19.811], [3.526, 4.286, 22.178], [5.728, 5.94, 18.038], [5.979, 4.257, 19.946], [2.113, 2.537, 21.695], [5.96, 7.809, 19.818], [2.16, 4.282, 23.652], [4.586, 7.824, 18.274], [3.528, 0.785, 22.178], [8.774, 4.287, 22.193], [10.22, 0.786, 23.712], [9.889, 2.539, 21.9], [0.865, 9.532, 23.285], [0.77, 7.77, 19.86], [8.777, 0.786, 22.19], [2.16, 0.783, 23.649], [8.319, 6.073, 18.057], [9.855, 7.809, 18.354], [2.11, 6.041, 21.699], [10.217, 7.783, 23.717], [7.362, 2.541, 21.706], [0.005, 6.119, 15.405], [9.804, 0.83, 18.258], [9.475, 7.876, 16.245], [7.13, 5.165, 16.239], [6.81, 7.183, 15.443], [1.207, 9.611, 12.815], [3.168, 5.87, 17.95], [5.759, 2.72, 17.922], [4.328, 0.846, 16.126], [3.97, 7.431, 16.106], [7.689, 10.314, 15.14], [2.398, 9.611, 15.488], [9.543, 8.789, 12.668], [6.443, 1.769, 15.045], [2.893, 2.658, 15.109], [5.15, 6.604, 14.149]]}, "structure_after_r2SCAN": {"cell_angstrom": [10.5, 10.5, 29.0], "elements": "O O O O Si O O Si Si Si O O Si O O O O Si Si O O O O O Si Si O Si O O O O O Si Si Si O Si Si Si Si O O O O O O Si O O O O O O O O O O Si Si Si O O Si O O Si O O O Si O O O O O Hf O O Hf O O O O Hf O O O O O O O Hf O Hf O Hf O O Hf O O Hf Hf Hf Hf O Hf Hf O O Hf O O Hf O O O O O O Hf Hf O Hf O O O O O Hf Hf Hf O O Hf O Hf O O Hf O O O Ho Ho O Ho O O O O O O O Tl Tl Tl Tl Ho", "tags": "1011010000011000100100010110010101111111100011011001010111101110100100012111122221221221111122111222111211122112121221212111211212122222122112221111111111111111", "positions_angstrom": [[2.486, 6.734, 10.305], [8.428, 9.501, 7.43], [1.227, 2.599, 9.622], [0.218, 6.309, 12.967], [6.46, 1.243, 5.953], [6.997, 6.485, 11.583], [7.334, 5.438, 5.67], [0.918, 10.482, 6.468], [5.293, 10.36, 8.198], [8.407, 6.592, 6.129], [3.147, 2.494, 6.036], [8.893, 4.634, 12.099], [6.434, 7.792, 10.784], [2.041, 4.934, 6.007], [6.105, 4.55, 7.92], [6.341, 0.931, 7.546], [5.189, 10.335, 9.799], [0.314, 2.493, 8.28], [7.405, 8.448, 8.125], [1.784, 10.069, 10.126], [0.814, 1.424, 7.19], [8.409, 8.034, 5.298], [5.873, 8.886, 7.737], [4.531, 5.032, 10.219], [0.693, 5.272, 6.874], [5.101, 10.253, 11.41], [5.542, 1.241, 11.915], [3.574, 0.929, 6.082], [9.287, 2.164, 8.673], [5.33, 2.7, 9.626], [3.861, 0.274, 7.557], [3.653, 9.905, 11.983], [2.281, 0.068, 5.569], [0.553, 9.483, 9.264], [3.792, 6.497, 15.937], [10.434, 5.127, 11.959], [6.857, 5.265, 13.775], [1.024, 6.593, 9.645], [9.078, 1.275, 10.012], [7.351, 4.986, 12.277], [2.08, 10.324, 11.727], [7.872, 6.982, 7.621], [10.147, 10.115, 5.519], [5.003, 0.852, 5.283], [6.068, 8.97, 11.924], [0.224, 7.991, 9.752], [0.218, 3.897, 7.539], [6.269, 2.301, 10.886], [2.04, 1.471, 11.88], [9.927, 5.966, 6.103], [1.153, 6.205, 8.102], [5.026, 7.487, 10.071], [7.592, 0.254, 5.293], [4.199, 6.517, 12.38], [3.555, 4.084, 8.047], [7.532, 1.398, 10.404], [4.96, 5.361, 15.754], [6.608, 3.68, 11.653], [0.934, 2.447, 11.233], [6.264, 4.364, 6.288], [3.982, 6.438, 10.812], [9.699, 10.315, 9.659], [0.102, 5.519, 10.39], [4.898, 4.13, 8.961], [9.932, 1.805, 11.289], [6.743, 2.852, 5.839], [3.355, 4.049, 6.421], [0.913, 3.812, 12.096], [0.94, 9.397, 7.671], [4.732, 4.597, 5.733], [8.635, 9.6, 5.82], [7.502, 8.398, 9.747], [5.148, 10.151, 21.485], [6.554, 9.628, 17.215], [6.507, 1.288, 18.969], [3.78, 1.454, 19.555], [10.241, 4.854, 17.883], [7.917, 1.405, 23.245], [2.619, 10.149, 21.279], [1.377, 3.151, 22.867], [7.916, 8.407, 23.256], [3.708, 3.242, 17.636], [7.916, 4.9, 23.251], [5.473, 4.905, 23.293], [4.927, 1.573, 17.664], [5.473, 8.399, 23.296], [5.152, 3.153, 21.48], [9.032, 8.409, 19.596], [8.946, 1.379, 19.63], [9.013, 4.921, 19.609], [3.749, 4.957, 19.619], [8.895, 3.239, 17.64], [6.622, 3.152, 22.874], [10.395, 10.151, 21.488], [5.045, 4.85, 18.046], [2.497, 6.142, 15.135], [7.62, 3.109, 19.146], [5.474, 1.404, 23.296], [7.868, 6.66, 21.296], [6.62, 10.151, 22.877], [9.711, 5.113, 15.82], [3.792, 8.328, 19.561], [8.094, 9.214, 15.856], [1.371, 6.652, 22.87], [2.324, 3.16, 19.16], [2.442, 10.186, 19.157], [8.988, 10.094, 17.596], [4.033, 8.402, 21.765], [6.616, 6.652, 22.877], [1.211, 4.938, 19.418], [0.913, 6.673, 17.532], [9.28, 8.403, 21.778], [3.935, 10.144, 17.712], [7.866, 10.153, 21.292], [7.594, 6.645, 19.249], [5.15, 6.654, 21.477], [10.729, 4.905, 23.298], [1.004, 3.26, 17.552], [2.67, 8.405, 23.243], [1.12, 10.07, 17.575], [10.396, 6.655, 21.484], [2.277, 6.648, 19.212], [7.647, 10.113, 19.152], [1.29, 1.407, 19.415], [4.036, 4.903, 21.762], [6.208, 6.577, 17.659], [6.476, 4.86, 19.491], [2.623, 3.154, 21.279], [6.452, 8.432, 19.448], [2.67, 4.899, 23.236], [5.088, 8.403, 17.922], [4.038, 1.402, 21.762], [9.284, 4.904, 21.776], [10.73, 1.403, 23.296], [10.399, 3.155, 21.484], [1.375, 10.149, 22.869], [1.266, 8.397, 19.456], [9.287, 1.403, 21.774], [2.67, 1.4, 23.233], [8.791, 6.658, 17.653], [10.369, 8.433, 17.945], [2.62, 6.658, 21.283], [10.727, 8.4, 23.3], [7.872, 3.158, 21.29], [0.448, 6.648, 15.062], [10.314, 1.433, 17.884], [10.012, 8.449, 15.841], [7.589, 5.541, 15.945], [7.393, 7.508, 15.075], [1.156, 9.593, 12.762], [3.626, 6.607, 17.58], [6.266, 3.336, 17.486], [4.874, 1.407, 15.72], [4.498, 7.937, 15.594], [7.983, 10.482, 14.494], [2.881, 10.213, 15.227], [9.426, 8.982, 12.527], [7.029, 2.11, 14.696], [3.486, 3.34, 14.668], [5.661, 7.184, 13.795]]}, "notes_on_the_results": {"known_limit": "Where our DFT code holds a lanthanide's 4f shell in the core, it uses pslibrary's PAW files with an added f projector. That projector was set by agreement with VASP, so a repeat in VASP isn't wholly independent. "}, "run_times": ["melt and quench of 2 cells with the learned potential PET-MAD, 64 runs (160 atoms): 2,707 to 10,926 s each on 4 vCPUs (AMD EPYC, Intel Xeon).", "r²SCAN relaxation in our DFT code, 126 runs (160 atoms): 123 to 1,698 s each on 16 vCPUs (AMD EPYC, Intel Xeon).", "HSE06 single point in our DFT code, 4 runs (160 atoms): 469 to 783 s each on 16 vCPUs (AMD EPYC, Intel Xeon)."]}